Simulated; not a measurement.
{"formula": "Ca2V2O7", "space_group": "C2/m", "property": "point defect", "of": {"defect": "Mo on V's site"}, "method": {"name": "DD-RSH-CAM supercell at one k-point, with the atoms held where r²SCAN left them after a search in PBEsol, and corrected for its size", "program": "Our DFT code for the hybrid's energies, with VASP 6.6.1 for the search and the defect's orbitals, our DFT code for the band gap and the permittivities, and pydefect 0.10.1 for the correction", "known_error": "Seventeen donors' levels were 0.19 eV from measured ones on average, but the six deeper than 0.1 eV were 0.4 off and the worst 1.7. Those checks against measurement, and any on this hybrid's levels in the notes, took its energies from VASP, and weren't repeated with our DFT code's, which are used here."}, "notes": ["Charges from +1 to −1 were calculated, in a supercell of 66 atoms whose images lie 9.9 Å apart. There, at one mean-value k-point, away from Γ, VASP relaxed eleven defect structures with PBEsol, and then, with r²SCAN, the best at each charge that the defect held. A relaxation stops, often at its first step in the second functional, once it is predicted to gain under 4 meV more in the first or 8 meV in the second, and that gain is counted. One that runs out of steps may have up to 50 meV left. The size correction (after Kumagai and Oba) uses a static permittivity of 8.1 to 10.2 by axis.", "Where Mo has a partly filled d or f shell, its levels are less sure, since its structures and spins come from semilocal functionals, and a hybrid too can misplace such a shell.", "Each charge's spin was chosen at a k-point that splits degenerate levels, and in PBEsol unless another came close there, so a higher one may be the true one. Only the nearest neighbours are listed, so longer bonds may be left out.", "The remaining notes are on the crystal's structure and ground state.", "In our tests on thirteen oxides of pentavalent V, the gap in r²SCAN was from 13% narrower than the measured one to 30% wider, and more often wider."], "caution": "Some of these results are doubtful; see the notes after them.", "structure": {"cell": {"a": 7.221, "b": 9.262, "c": 4.951, "beta": 102.31}, "sites": [["Ca", "4g", 0, 0.3054, 0], ["V", "4i", 0.225, 0, 0.4105], ["O", "2c", 0, 0, 0.5], ["O", "4i", 0.3864, 0, 0.7123], ["O", "8j", 0.2408, 0.1503, 0.2227]], "relaxed_in": "r²SCAN", "starting_structure": "a calculated one from the Alexandria database"}, "values": {"host_band_gap_eV": 6.73, "stable_charges": [1, -1], "transition_levels": [{"charges": "+1/-1", "above_valence_band_eV": 4.65, "below_conduction_band_eV": 2.09}]}, "ground_state": {"method": "r²SCAN", "program": "our DFT code", "energy_above_hull_meV_per_atom": 0, "magnetic_order": "none"}, "notes_on_the_results": {"notes": ["VASP then ran DD-RSH-CAM on three of the defect's structures and on the perfect cell, with the atoms held. Those are the states that were stable in r²SCAN or might become so, with any other spin that lay lowest in PBEsol but that neither of the two could hold, and the hybrid hasn't tested any other charge. The valence-band top is the perfect cell's highest level, moved by r²SCAN's step from its k-point to the true top, and the gap of 6.7 eV is DD-RSH-CAM's by our DFT code. DD-RSH-CAM's share of exact exchange falls from 100% at short range to 29% at long range, which is the inverse of the crystal's electronic permittivity, and is half way between at 0.4 Å. Where a band edge is made of d levels whose shell isn't full, DD-RSH-CAM's gap can be far too wide: by 1 to 3 eV in the monoxides from MnO to NiO (Liu et al., 2020, J. Phys.: Condens. Matter 32, 015502). In our tests it is 0.7 eV too wide in TiO₂, whose shell is empty, and in LiCoO₂, whose cobalt has no moment, it is 6.5 eV where HSE06 gives 4.2. Our DFT code then ran each of VASP's DD-RSH-CAM supercells again, with its own PAW files, starting from VASP's spins, and sought no other spin. The hybrid's energies and forces, the potentials for its size corrections and the perfect cell's levels are all our DFT code's. VASP's runs give only the shapes and heights of the defect's orbitals, which decide whether a state counts, and the atoms' shares of the spin.", "As the Fermi level rises through the gap, the defect's charge goes from +1 to −1. (+1/−1) lies 4.65 eV above the valence-band top and 2.09 eV below the conduction-band bottom. It takes more than one electron at once (negative U), and there the charge 0 lies 0.26 eV higher.", "Counting from the valence-band top, the study from r²SCAN's energies, in HSE06's gap of 4.8 eV, has (+1/0) at 3.74 eV; (0/−1) at 4.12 eV. That puts (+1/0) 1.04 eV and (0/−1) 0.66 eV below HSE06's conduction-band bottom. That study's figures are by VASP.", "At a charge of +1, it has 4 O at 1.75 to 1.82 Å, where V had 4 O at 1.69 to 1.77 Å. At a charge of −1, with two unpaired electrons and 87% of the atoms' spin on one V and one Mo, it has 4 O at 1.79 to 1.92 Å, where V had 4 O at 1.69 to 1.77 Å, and lies 0.3 Å off the site.", "At a charge of 0, DD-RSH-CAM leaves a force of 2.8 eV/Å, net of any in the perfect cell, on an atom of a localised state that misses being stable by 0.26 eV, so that state might gain up to some tenths of an eV by relaxing."]}, "run_times": {"this_property": ["Our DFT code, r²SCAN DFPT permittivity and Born charges with their ground state (11 atoms, 60 k-points, further k-points of its own for the field's response): 10 s on 16 vCPUs (AMD EPYC).", "Our DFT code, RPA@r²SCAN dielectric matrix at one q-point with its ground state (11 atoms, 3 k-points, 675 empty bands, 150 eV screening cutoff): 9 s on 16 vCPUs (AMD EPYC).", "Our DFT code, DD-RSH-CAM single point (11 atoms, 36 k-points): 31 s on 16 vCPUs (AMD EPYC).", "Our DFT code, DD-RSH-CAM's screened stand-in single point with band energies (11 atoms, 36 k-points, bands at 4 k-points): 55 s on 16 vCPUs (AMD EPYC).", "Our DFT code, r²SCAN single point (11 atoms, 60 k-points): 8 s on 4 vCPUs (AMD EPYC).", "Our DFT code, HSE06 single point with band energies (11 atoms, 36 k-points, bands at 4 k-points): 43 s on 16 vCPUs (AMD EPYC).", "Our DFT code, r²SCAN single point with band energies (11 atoms, 135 k-points, bands at 4 k-points): 10 s on 4 vCPUs (AMD EPYC).", "Our DFT code, r²SCAN DFPT Γ-point phonons, permittivity and Born charges with their ground state (11 atoms, 60 k-points, further k-points of its own for the field's response): 19 s on 16 vCPUs (AMD EPYC).", "pydefect, finite-size charge corrections, 15 runs: 2 to 4 s each on 4 vCPUs, summing to 39 s.", "Our DFT code, DD-RSH-CAM single point of a supercell, 4 runs (66 atoms, 1 k-point): from 2.3 min to 16 min (spin-polarised) on 4 vCPUs (Intel Xeon), summing to 39 min.", "Its runs, timed or not, include those on the perfect crystal, and the semilocal search for the defect's structures."]}}